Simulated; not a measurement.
{"formula": "LaRh6As4", "space_group": "P-6m2", "property": "orbital make-up of the electronic states", "method": {"name": "r²SCAN, with Löwdin's projections of the states", "program": "our DFT code", "known_error": "In our tests on 61 crystals, our DFT code and VASP agreed within 0.05 eV on a centre and 1 point on a share nine times in ten, but another choice of orbitals often changes a share by 10 to 60% of itself, and typically moves a centre by 0.1 eV, or by 0.3 for an early metal's d and 0.7 for a metal's p."}, "notes": ["Our DFT code projects the states on free atoms' orbitals, made orthogonal by Löwdin's method, and our own script averages over energy, so counts and shares are approximate.", "A shell's centre is the mean energy of the middle 80% of its filled states, over all its element's atoms, and its marks are the means around their 10% and 90% points. Its count includes its share of the bonds, so a formally empty shell has one too.", "Energies are from the Fermi level, and states are counted down to −12 eV, or −17 for La 5d, As 4s and As 4p. A shell may have gaps between its marks, so its centre is a mean and needn't be a level. Weight in a distant band can pull a mark far out, and the centre too.", "Densities of states are of both spins, and are converged to about 5%, except beside narrow peaks and in dips. Those at the Fermi level are averaged over about 0.1 eV, so beside a steep edge they take in its tail.", "The rest of the states lies in shells that aren't named, such as most elements' outer s, or in no orbital, as between the atoms. Most metals' empty p shells aren't projected on, so their neighbours' counts and shares take in part of that weight.", "The d shell of La is wide enough to take in part of the neighbours' states, so its weight in the filled states and at the Fermi level can be too high.", "The f shell of La is empty in the free atom, so its count is mixed in from other states, and its weight in the filled states and at the Fermi level depends much on the projection."], "structure": {"cell": {"a": 7.205, "c": 3.897}, "sites": [["La", "1a", 0, 0, 0], ["Rh", "3j", 0.533, 0.467, 0], ["Rh", "3k", 0.2, 0.8, 0.5], ["As", "1c", "1/3", "2/3", 0], ["As", "3k", 0.8078, 0.1922, 0.5]], "relaxed_in": "r²SCAN", "starting_structure": "a calculated one from the Alexandria database"}, "values": {"filled_shells": {"La 5d": {"electrons_per_atom": 2.2, "centre_eV": -3.51, "lower_mark_eV": null, "upper_mark_eV": -0.9}, "La 4f": {"electrons_per_atom": 0.2, "centre_eV": -2.31, "lower_mark_eV": -5.1, "upper_mark_eV": -0.6}, "Rh 4d": {"electrons_per_atom": 8.3, "centre_eV": -2.96, "lower_mark_eV": -5.5, "upper_mark_eV": -1.1}, "As 4s": {"electrons_per_atom": 1.5, "centre_eV": -12.44, "lower_mark_eV": -13.4, "upper_mark_eV": -7.3}, "As 4p": {"electrons_per_atom": 3.3, "centre_eV": -5.05, "lower_mark_eV": -6.9, "upper_mark_eV": -1.8}}, "states_at_the_fermi_level_per_eV_per_atom": 0.51, "mean_states_per_eV_per_atom_in_ranges_from_the_fermi_level": {"−1.5 to 0 eV": 0.51, "−0.3 to 0 eV": 0.52, "0 to 0.3 eV": 0.52, "0 to 1.5 eV": 0.57}, "shares_at_the_fermi_level_percent": {"Rh 4d": 68, "As 4p": 19, "La 5d": 7, "As 4s": 2, "La 4f": 1, "the rest": 4}, "states_at_the_fermi_level_per_eV_per_atom_of_its_element": {"La 5d": 0.37, "La 4f": 0.046, "Rh 4d": 0.64, "As 4s": 0.024, "As 4p": 0.27}}, "ground_state": {"method": "r²SCAN", "program": "our DFT code", "energy_above_hull_meV_per_atom": 17, "magnetic_order": "none"}, "notes_on_the_results": {"notes": ["Part of La 5d lies far down, among the s bands, which pull its lower mark down to −9.5 eV, so that isn't given as a value.", "Within 1.5 eV of the Fermi level the density of states, per eV and atom and averaged over about 0.1 eV, is highest (0.85) at the lower end of that range. Within 1.5 eV of the Fermi level it is lowest (0.36) at +0.40 eV."]}, "run_times": {"this_property": ["Our DFT code, r²SCAN single point with density of states (11 atoms, 324 k-points, 2,057-point k-mesh for the density of states): 29 s on 16 vCPUs (AMD EPYC)."]}}